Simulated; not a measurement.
{"formula": "SrZr4(PO4)6", "space_group": "R-3", "property": "core-level binding energy in X-ray photoemission", "of": {"line": "Zr 3d5/2"}, "method": {"name": "HSE06 without the valence electrons' spin–orbit coupling, with a core electron taken out of one atom in a supercell of 35 atoms, and the valence electrons relaxed (ΔSCF)", "program": "dft", "known_error": "In our tests without moments, this calculation in HSE06 put 15 measured lines of elements past Ti too low by 0.4 to 2.8 eV, so only differences between one element's crystals should be set against measurements."}, "notes": ["The hole leaves the supercell charged. The DFT code adds 0.90 eV for its periodic images, with the electrons' permittivity of 2.9 that it gives in r²SCAN.", "Counted from the valence band's top, an energy tells as much of that top as of the atom's charge, and a spectrum that is counted from the Fermi level would lie higher.", "The sites of Zr are numbered as the structure lists them, and a value without a site is the mean over its atoms.", "The energies are the calculation's own, with no measured line to set their scale. In the supercell, the DFT code's search for a lower state of the electrons was off. Satellites, vibrations and surfaces are left out.", "The remaining notes are on the crystal's structure and ground state.", "The gap in r²SCAN is typically 20 to 30% too narrow, by our tests."], "values": {"binding_energy_from_the_valence_band_top_eV": 178.55, "binding_energy_from_the_valence_band_top_by_site_eV": {"Zr1": 178.65, "Zr2": 178.45}, "counted_from": "the valence band's top"}, "structure": {"cell": {"a": 8.738, "c": 23.458}, "sites": [["Sr", "3a", 0, 0, 0], ["Zr", "6c", 0, 0, 0.1496], ["Zr", "6c", 0, 0, 0.3559], ["P", "18f", 0.0083, 0.2907, 0.7476], ["O", "18f", 0.0025, 0.1822, 0.0881], ["O", "18f", 0.0035, 0.8086, 0.1972], ["O", "18f", 0.0568, 0.2201, 0.4029], ["O", "18f", 0.0652, 0.2187, 0.6975]], "relaxed_in": "r²SCAN", "starting_structure": "a calculated one from the Materials Project"}, "ground_state": {"method": "r²SCAN", "program": "dft", "energy_above_hull_meV_per_atom": 0, "magnetic_order": "none"}, "notes_on_the_results": {"notes": ["The same calculation in plain r²SCAN gives a mean of 180.43 eV. Part of that difference is the core's own, and alike in all of the element's crystals."]}, "run_times": {"this_property": ["HSE06 single point (35 atoms, 2×2×2 k-mesh): 14 s on 16 vCPUs (AMD EPYC).", "r²SCAN DFPT permittivity and Born charges with their ground state (35 atoms, 25 k-points, further k-points of its own for the field's response): 26 s on 16 vCPUs (AMD EPYC).", "pydefect, image-charge correction: 3 s on 4 vCPUs (AMD EPYC).", "HSE06 ΔSCF core-level binding energy from a ground state and a spin-polarised core-hole run, 2 runs (35 atoms, 2×2×2 k-mesh): 3.1 to 3.7 min each on 16 vCPUs (AMD EPYC).", "r²SCAN single point (35 atoms, 2×2×2 k-mesh): 10 s on 4 vCPUs (AMD EPYC).", "r²SCAN ΔSCF core-level binding energy from a ground state and a spin-polarised core-hole run, 2 runs (35 atoms, 2×2×2 k-mesh): 19 to 22 s each on 16 vCPUs (AMD EPYC).", "Together these used 2.2 vCPU-hours."]}}